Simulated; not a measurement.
{"formula": "CsAsS2", "space_group": "C2/c", "property": "Bader charges", "method": {"name": "r²SCAN+rVV10, with Bader's analysis of the density", "program": "our DFT code", "known_error": "In our tests on over 100 crystals, our DFT code's and VASP's mean charges of an element differed by 0.01 e in the median, and by about 0.3 e at most, in perchlorates, where our DFT code's match a calculation with all the electrons."}, "notes": ["A Bader charge is not an oxidation state: in a salt it's usually smaller, and in an alloy it also counts how the atoms share the space.", "Our own script averages the atoms' charges, and gives any maximum of the density on a bond between two like atoms of a non-metal or metalloid to those atoms.", "The remaining notes are on the crystal's structure and ground state.", "The gap in r²SCAN+rVV10 is typically 20 to 30% too narrow, by our tests."], "structure": {"cell": {"a": 8.414, "b": 10.986, "c": 6.464, "beta": 115.41}, "sites": [["Cs", "4e", 0, 0.1662, 0.25], ["As", "4e", 0, 0.5607, 0.25], ["S", "8f", 0.1928, 0.4399, 0.1944]], "relaxed_in": "r²SCAN+rVV10", "starting_structure": "a calculated one, made by putting other elements into a structure from the Materials Project or the Crystallography Open Database and relaxing it with the learned potential PET-OMat"}, "values": {"mean_charges_e": {"Cs": 0.83, "As": 0.83, "S": -0.83}, "mean_basin_volumes_Å3": {"Cs": 40.2, "As": 24.3, "S": 32.9}}, "ground_state": {"method": "r²SCAN+rVV10", "program": "our DFT code", "energy_above_hull_meV_per_atom": 65, "magnetic_order": "none"}, "notes_on_the_results": {"notes": ["The basins leave out 3% of the cell, where the density is under 0.001 electrons per bohr³.", "The remaining notes are on the crystal's structure and ground state.", "The crystal lies 65 meV per atom above another structure of this formula, one built by analogy with a form of CsAsSe₂, in space group P2_1/c."]}, "run_times": {"this_property": ["Our DFT code, r²SCAN+rVV10 single point with Bader charges (8 atoms, 144 k-points): 35 s on 4 vCPUs (Intel Xeon)."]}}